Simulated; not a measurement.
{"formula": "CaZrO3", "space_group": "Cmcm", "property": "band gap under pressure", "method": {"name": "r²SCAN, from cells of slightly less and more volume with the shape and atoms relaxed, at 0 K", "program": "dft", "known_error": "In our tests of r²SCAN on nine mostly stiff crystals without moments, the gap's dE/d ln V was on average 1.0 eV from the measured one and its dE/dP 7 meV per GPa, though a soft crystal's error per GPa can be many times that."}, "notes": ["The remaining notes are on the crystal's structure and ground state.", "The gap in r²SCAN is typically 20 to 30% too narrow, by our tests."], "caution": "Some of these results are doubtful; see the notes after them.", "values": {"gap_slope_with_pressure_meV_per_GPa": 12.4, "gap_slope_with_log_volume_eV": -2.04, "least_direct_gap_slope_with_log_volume_eV": -2.04, "hydrostatic_bulk_modulus_GPa": 164}, "measured": ["Measured on CaZrO3 (GdFeO3-type perovskite, Pnma): bulk modulus 154 GPa (isothermal, from high-pressure compression).", "Measured on CaZrO3 (Pnma): bulk modulus 154 GPa (high-pressure diffraction)."], "structure": {"cell": {"a": 8.02, "b": 8.078, "c": 8.085}, "sites": [["Ca", "4c", 0, 0.0106, 0.25], ["Ca", "4c", 0, 0.4812, 0.25], ["Zr", "8d", 0.25, 0.25, 0], ["O", "8e", 0.1838, 0, 0], ["O", "8f", 0, 0.3112, 0.5529], ["O", "8g", 0.1878, 0.2582, 0.25]], "relaxed_in": "r²SCAN", "starting_structure": "a guess, made by putting other elements into another crystal's structure, and relaxing or resizing it with learned potentials"}, "ground_state": {"method": "r²SCAN", "program": "dft", "energy_above_hull_meV_per_atom": 35, "band_gap_eV": 4.17, "magnetic_order": "none"}, "notes_on_the_results": {"notes": ["With 2% less and more volume (steps of 0.02 in ln V), and the shape and atoms relaxed, the pressure changes by +3.42 and −3.15 GPa, which is a bulk modulus of 164 GPa. Each 1% of volume changes a by 0.37%, b by 0.33% and c by 0.30%.", "The r²SCAN gap changes by +41 meV when squeezed and by −41 meV when stretched, so dE/d ln V is −2.04 eV and dE/dP is 12.4 meV per GPa.", "The gap stays direct, so the least direct gap has nearly the same slope.", "A small strain leads to a lower energy, so the structure may be unstable, and these results are for it with its symmetry kept.", "The remaining notes are on the crystal's structure and ground state.", "The crystal lies 35 meV per atom above another structure of this formula, a measured one (COD 1532747) in space group Pnma."]}, "run_times": {"this_property": ["r²SCAN relaxation in a fixed cell, 6 runs (20 atoms, 150 k-points): from 9 s (1 step) to 20 s (5 steps) on 16 vCPUs (AMD EPYC), summing to 88 s.", "r²SCAN single point with band energies, 3 runs (20 atoms, 32 k-points, bands at 40 k-points): 9 to 10 s each on 16 vCPUs (AMD EPYC), summing to 28 s.", "Together these used 31 vCPU-minutes."]}}